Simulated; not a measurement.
{"formula": "Ag3Ga3Al2", "space_group": "C2/m", "property": "electric field gradients and quadrupole couplings", "method": {"name": "r²SCAN", "program": "dft", "known_error": "In our tests on 74 crystals, 83 quadrupole couplings of various elements lay typically 10% from the measured ones, and within 25% four times in five, though small ones can be far off."}, "notes": ["The gradients are for atoms at rest. Vzz is the tensor's principal value of largest size. A coupling is the size of eQVzz/h, for the isotope's tabulated quadrupole moment Q (Stone, IAEA, INDC(NDS)-0833, 2021). A site's number counts its element's sites in the structure's order."], "values": {"sites": {"Ag1": {"Vzz_1e21_V_per_m2": 6.88, "asymmetry": 0.74}, "Ag2": {"Vzz_1e21_V_per_m2": 7.49, "asymmetry": 0.37}, "Ga1": {"Vzz_1e21_V_per_m2": 8.46, "asymmetry": 0.78, "isotope": "69Ga", "quadrupole_coupling_size_MHz": 35.0, "highest_NQR_line_MHz": 19.2}, "Ga2": {"Vzz_1e21_V_per_m2": 6.55, "asymmetry": 0.44, "isotope": "69Ga", "quadrupole_coupling_size_MHz": 27.1, "highest_NQR_line_MHz": 14.0}, "Al": {"Vzz_1e21_V_per_m2": 1.88, "asymmetry": 0.11, "Vzz_axis": "along c", "isotope": "27Al", "quadrupole_coupling_size_MHz": 6.65, "highest_NQR_line_MHz": 1.99}}}, "structure": {"cell": {"a": 12.402, "b": 4.454, "c": 6.154, "beta": 119.85}, "sites": [["Ag", "2a", 0, 0, 0], ["Ag", "4i", 0.1291, 0, 0.5888], ["Ga", "2d", 0, 0.5, 0.5], ["Ga", "4i", 0.3713, 0, 0.9848], ["Al", "4i", 0.242, 0, 0.3179]], "relaxed_in": "r²SCAN", "starting_structure": "a calculated one from the Alexandria database"}, "ground_state": {"method": "r²SCAN", "program": "dft", "energy_above_hull_meV_per_atom": 132, "magnetic_order": "none"}, "notes_on_the_results": {"notes": ["By Löwdin's projections, Al's p orbital along the axis of Vzz holds 0.66 electrons, and the two across it 0.79 each on average. These counts move charge from anions to cations, so they compare only between sites with like neighbours, and to about 0.03 electron. In our tests an imbalance of under 0.2 electron followed the gradient poorly.", "At Ag1, Ag2, Ga1 and Ga2, a coarser mesh of k-points may change the gradient by up to a quarter, or by 0.04 × 10²¹ V/m² where it is small."]}, "run_times": {"this_property": ["r²SCAN single point with electric field gradients, 2 runs (8 atoms): 17 s (1,176 k-points) and 56 s (2,808 k-points) on 16 vCPUs (Intel Xeon).", "r²SCAN single point (8 atoms, 640 k-points): 9 s on 16 vCPUs (AMD EPYC).", "Together these used 22 vCPU-minutes."]}}